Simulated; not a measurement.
{"formula": "FeZr6Cl15", "space_group": "Im-3m", "property": "a calculation that gave no result", "of": {"calculation": "magnetocrystalline anisotropy", "settings": {"functional": "r2SCAN", "self-consistent": true}}, "method": {"name": "magnetocrystalline anisotropy, for the crystal as relaxed in r²SCAN+rVV10", "program": "dft"}, "notes": ["The remaining notes are on the crystal's structure and ground state.", "r²SCAN+rVV10 can choose the wrong magnetic order, or give one to a crystal that really has none.", "r²SCAN puts the magnetic metals Cr, Fe and Co too low in energy beside many of their compounds, so this crystal's energy above the hull may be too high."], "caution": "The crystal's structure or ground state is in some doubt; see the notes after the results.", "structure": {"cell": {"a": 10.178}, "sites": [["Fe", "2a", 0, 0, 0], ["Zr", "12e", 0.24, 0, 0], ["Cl", "6b", 0, 0.5, 0.5], ["Cl", "24h", 0, 0.2497, 0.2497]], "relaxed_in": "r²SCAN+rVV10", "starting_structure": "a calculated one from the Materials Project"}, "ground_state": {"method": "r²SCAN+rVV10", "program": "dft", "energy_above_hull_meV_per_atom": 16, "magnetic_order": "ferromagnetic", "kind_of_order_is_decided_in_this_method": false}, "notes_on_the_results": {"notes": ["No orbital moments are given, since with spin–orbit coupling it is left with under 0.1 eV of gap. The finest k-mesh has 125 points, with a smearing of 0.1 eV. By its cubic symmetry the crystal has no anisotropy of second order.", "The remaining notes are on the crystal's structure and ground state.", "The magnetic order is undecided, since the lowest states are too close to rank with confidence.", "A distortion to a lower symmetry strains the crystal by up to 1.5% and shifts atoms by up to 0.04 Å, which is averaged out in the structure that is given.", "In r²SCAN+rVV10, a gap as narrow as this crystal's is often half the real one, or less."]}, "run_times": {"this_calculation": ["r²SCAN single point with force-theorem magnetic anisotropy, stopped by an error (22 atoms, 5×5×5 k-mesh, spin-polarised): 1.8 min on 16 vCPUs (AMD EPYC).", "r²SCAN single point (22 atoms, 5×5×5 k-mesh, spin-polarised): 53 s on 16 vCPUs (AMD EPYC).", "pymatgen, Ewald sums of magnetic dipoles: 1 s on 4 vCPUs (Intel Xeon).", "r²SCAN+SOC single point (22 atoms, 5×5×5 k-mesh): 3.8 min on 16 vCPUs (AMD EPYC).", "Together these used 1.7 vCPU-hours."]}}